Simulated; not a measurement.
{"formula": "Cd4Te3S", "space_group": "Pmn2_1", "property": "point defect", "of": {"defect": "S on Cd's site", "site": ["Cd", "2a", 0, 0.8262, 0.4629]}, "method": {"name": "HSE06 supercell at one k-point, with the atoms held where r²SCAN+rVV10 left them after a search in PBEsol, and corrected for its size", "program": "VASP 6.6.1, with our DFT code for the band gap and the permittivities, and pydefect 0.10.1 for the correction"}, "notes": ["Charges from +4 to −2 were calculated, in a supercell of 48 atoms whose images lie 10.7 Å apart. There, at one mean-value k-point, away from Γ, VASP relaxed 31 defect structures with PBEsol, and then, with r²SCAN+rVV10, the best at each charge that the defect held. A relaxation stops, often at its first step in the second functional, once it is predicted to gain under 4 meV more in the first or 8 meV in the second, and that gain is counted. One that runs out of steps may have up to 50 meV left. The size correction (after Kumagai and Oba) uses a static permittivity of 9.9 to 10.5 by axis. Of three sites it is on the one that is lowest at a charge of +4, by 0.06 and 0.18 eV in PBEsol. Its other charges were started only there, and on another site its levels may differ.", "The remaining notes are on the crystal's structure and ground state.", "The gap in r²SCAN+rVV10 is typically 20 to 30% too narrow, by our tests.", "With spin–orbit coupling a gap in r²SCAN+rVV10 is usually too narrow, so it needn't be nearer the real one than the gap without."], "caution": "Some of these results are doubtful; see the notes after them.", "values": {"host_band_gap_eV": 1.64, "stable_charges": [1, 0, -2], "transition_levels": [{"charges": "+1/0", "above_valence_band_eV": 0.3, "below_conduction_band_eV": 1.34}, {"charges": "0/-2", "above_valence_band_eV": 1.21, "below_conduction_band_eV": 0.43}]}, "structure": {"cell": {"a": 8.967, "b": 7.758, "c": 7.35}, "sites": [["Cd", "2a", 0, 0.1373, 0], ["Cd", "2a", 0, 0.8262, 0.4629], ["Cd", "4b", 0.2339, 0.6756, 0.0019], ["Te", "2a", 0, 0.1593, 0.6167], ["Te", "4b", 0.248, 0.3298, 0.1184], ["S", "2a", 0, 0.8284, 0.1166]], "relaxed_in": "r²SCAN+rVV10", "starting_structure": "a calculated one from the Alexandria database"}, "ground_state": {"method": "r²SCAN+rVV10", "program": "our DFT code", "energy_above_hull_meV_per_atom": 14, "magnetic_order": "none"}, "notes_on_the_results": {"notes": ["VASP then ran HSE06 on five of the defect's structures and on the perfect cell, with the atoms held. Those are the states that were stable in r²SCAN or might become so, and the hybrid hasn't tested any other charge. The valence-band top is the perfect cell's highest level, moved by r²SCAN's step from its k-point to the true top, and the gap of 1.6 eV is HSE06's by our DFT code. These values leave out spin–orbit coupling, which narrows the ground state's gap by 0.19 eV.", "As the Fermi level rises through the gap, the defect's charge goes from +1 to 0, then −2. (+1/0) lies 0.30 eV above the valence-band top and 1.34 eV below the conduction-band bottom. (0/−2) lies 1.21 eV above the valence-band top and 0.43 eV below the conduction-band bottom. It takes more than one electron at once (negative U), and there the charge −1 lies 0.13 eV higher.", "Counting from the valence-band top, the study from r²SCAN+rVV10's energies, in the same gap, has (+1/0) at 0.28 eV; (0/−2) at 1.11 eV.", "At a charge of +1, with one unpaired electron and 82% of the atoms' spin on one S and three Te, it has 3 Te at 2.54 to 2.64 Å, where Cd had 1 S at 2.54 Å and 3 Te at 2.81 Å (of which 1 S is now 3.20 Å away), and lies 0.6 Å off the site. At a charge of 0, it has 3 Te at 2.60 to 2.66 Å, where Cd had 1 S at 2.54 Å and 3 Te at 2.81 Å (of which 1 S is now 3.48 Å away), and lies 1.0 Å off the site. At a charge of −2, it has 1 Te at 2.39 Å and 2 Cd at 2.54 to 2.79 Å, where Cd had 1 S at 2.54 Å and 3 Te at 2.81 Å (of which 2 Te are now 3.51 to 4.21 Å away and 1 S is now 3.45 Å away), and lies 2.2 Å off the site, and one Te atom has moved 1.0 Å away from the defect's site.", "At a charge of −2 it has moved so far that it is really an interstitial beside a vacancy. Only the nearest neighbours are listed, so longer bonds may be left out.", "The remaining notes are on the crystal's structure and ground state.", "The ground state's band edges weren't searched for again with spin–orbit coupling, so its gap with that may be too wide."], "on_the_method": {"known_error": "This sort of defect wasn't checked systematically, but donors' levels deeper than 0.1 eV were 0.3 eV from measured ones on average, and anion vacancies' 0.5 eV."}}, "run_times": {"this_property": ["Our DFT code, r²SCAN single point, 2 runs (16 atoms): 22 s (3×3×3 k-mesh) and 55 s (96 k-points) on 4 vCPUs (AMD EPYC).", "Our DFT code, r²SCAN single point with band energies (16 atoms, 3×3×3 k-mesh, bands at 57 k-points): 32 s on 16 vCPUs (AMD EPYC).", "Our DFT code, r²SCAN single point with band energies (16 atoms, 3×3×3 k-mesh, bands at 4 k-points): 27 s on 4 vCPUs (AMD EPYC).", "Our DFT code, HSE06 single point (16 atoms, 36 k-points): 2.6 min on 32 vCPUs (AMD EPYC).", "Our DFT code, r²SCAN single point with band energies (16 atoms, 54 k-points, bands at 4 k-points): 31 s on 4 vCPUs (AMD EPYC).", "Our DFT code, r²SCAN DFPT Γ-point phonons, permittivity and Born charges with their ground state (16 atoms, 54 k-points, 250-point k-mesh for the density and further k-points of its own for the field's response): 7.2 min on 16 vCPUs (AMD EPYC).", "pydefect, finite-size charge corrections, 33 runs: 2 to 3 s each on 4 vCPUs, summing to 68 s.", "Its runs, timed or not, include those on the perfect crystal, and the semilocal search for the defect's structures."]}}